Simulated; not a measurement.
{"material": "Two layers of MoSe₂, parallel, at +4% biaxial strain", "series": ["Two layers of MoSe₂, parallel: the biaxial strain changes"], "method": "Plane-wave PAW DFT in VASP, with static nuclei and a dipole correction, for a free-standing stack. It's relaxed in r²SCAN+rVV10 at 380 eV and 12×12 k-points, and again in each of rev-vdW-DF2, optB86b-vdW and LDA, on that method's own lattice. The lattice is the lone layer's, with the stated strain (positive is tensile). HSE06-D3(BJ) gives single points on the r²SCAN+rVV10 structures, at 350 eV and 9×9 k-points. Levels are generalised Kohn–Sham ones, on the mesh and the lines of symmetry, or for HSE06 on its mesh and at the main method's edges and valleys. Spin–orbit coupling is left out unless it's named, and starts with spin were tried in r²SCAN+rVV10. Each layer's type of structure is assumed, and it may never have been made in that form. The whole upper layer is shifted along the cell's long diagonal, and at each shift only its mean place in the plane is held. Each stacking keeps its symmetry, which in the hollows is threefold. Barriers and stresses are read from a Fourier series through those energies and slopes. Real bilayers switch by moving their walls, so the barrier gives no coercive field. The FFT grids are set by hand, so that compared runs share them, and VASP warns wherever one is under its accurate size.", "definitions": "In the eclipsed stacking the facing anions lie over each other, and the hollow ones are a third and two thirds of the cell's long diagonal from it. A stacking's letters are its planes' sites from the bottom, with capitals for the anions and a space between layers. Two layers are parallel if the sites run the same way from the first plane of each to its second. The binding energy is against the layers alone on the same lattice, per area of one interface, and a spacing is between the facing planes of atoms. The potential's step is the electrostatic potential in the vacuum above less that below, and so is positive where the dipole points up. An electron's vacuum level is that much higher below than above. The polarisation is the dipole per area, which is ε₀ times the step. The moved electrons are those that cross the middle of a gap as the layers are put together.", "known_errors": ["Against measurements, r²SCAN+rVV10's mean absolute error, as a share of their mean, is 16% for the steps of BN's and four dichalcogenides' parallel stacks of 2 to 6 layers (chiefly Wang et al., arXiv:2108.07659, and Cao et al., arXiv:2407.20303; 14 values, mostly too low; 18% in changes between like cases, with 13 of 16 the right way; mark met); 2.8% for a BN bilayer's steps up to 1.7 GPa (arXiv:2609.30491; 5 values, mostly too high; 13% in changes between like cases, with 10 of 10 the right way; mark met); 6% for the splittings at K between the layers of WSe₂ (2 values; 36% in changes between like cases, with 1 of 1 the right way; mark met); 7% for bilayers' shear modes (10 values, mostly too low; 29% in changes between like cases, with 4 of 4 the right way; mark met); 6% for their breathing modes (7 values, mostly too low; 48% in changes between like cases, with 5 of 5 the right way; mark met); 51% for a shear wall's width in WS₂ (Weston et al., arXiv:1911.12664, who don't define it; 1 value, too high; mark missed); 0.3% for hexagonal layers' lattice constants, against their bulk crystals' (11 values, mostly too high; 2.2% in changes between like cases, with 53 of 53 the right way; mark met); 1.6% for the distances between layers' middles, against their bulk crystals' (13 values, mostly too high; 3.4% in changes between like cases, with 67 of 67 the right way; mark met). The marks are our own, and were set beforehand.", "Barriers and binding energies weren't checked against measurements. In an early sample of these bilayers, the bridge's energy differs from the RPA's by 6% (40 cases, and 30% at worst) in r²SCAN+rVV10, and by 77% (40 cases, mostly above, and 124% at worst) in HSE06-D3(BJ). Neither the RPA nor HSE06-D3(BJ) has its own spacings, on which that energy depends steeply.", "The LDA has no long-range dispersion. Its binding energies in an early sample of bilayers differ from r²SCAN+rVV10's by 34% (144 cases, mostly below, and 50% at worst).", "In an early sample, Quantum ESPRESSO differs from VASP by 7% (47 cases, mostly below, and at worst −9.9 against +1.9 mV) in the step, and 11% (56 cases, mostly below, and 18% at worst) in the bridge's energy. Each such percentage is the sum of the differences' sizes over the sum of the values'. A later case can differ by more than the sample's worst.", "A Janus layer's own step differs between the codes through Quantum ESPRESSO's potentials, which were made for PBE. In one MoSSe layer its step is 11% under VASP's with PseudoDojo's and 5% over with SG15's, while harder potentials move VASP's by under 2%.", "Band edges and gaps weren't checked against measurements. These methods' gaps, HSE06's included, are usually under a free layer's quasiparticle gap."], "layers_from_the_bottom": [{"layer": "MoSe₂", "structure": "trigonal prismatic (H)", "r²SCAN+rVV10": {"own_lattice_constant_A": 3.302, "strain_percent": 4.0, "size_of_its_own_step_V": 0.0}}], "symmetry": "The two hollow stackings are each other's mirror images, with the same energy and opposite dipoles. So only the first is listed, and the bridge and the eclipsed stacking have no vertical dipole.", "lattice_constant_A": {"r²SCAN+rVV10": 3.434, "rev-vdW-DF2": 3.426, "optB86b-vdW": 3.423, "LDA": 3.374}, "binding_energy_in_the_lower_hollow_meV_per_A2": {"r²SCAN+rVV10": 20.56, "LDA": 14.19}, "stackings": {"first hollow": {"sites": "AbA BcB", "spacing_A": {"r²SCAN+rVV10": 3.172, "rev-vdW-DF2": 3.075, "optB86b-vdW": 3.087, "LDA": 2.942}, "potential's_step_mV": {"r²SCAN+rVV10": -62.8, "rev-vdW-DF2": -68.5, "optB86b-vdW": -66.2, "LDA": -88.4, "HSE06-D3(BJ)": -61.0}, "upward_force_left_on_the_upper_layer_eV_per_A_per_cell": {"HSE06-D3(BJ)": -0.146}, "electrons_moved_up_1e12_per_cm2": {"r²SCAN+rVV10": [2.0]}, "rise_of_the_mean_potential_at_the_atoms_between_the_layers_mV": {"r²SCAN+rVV10": -61.0, "rev-vdW-DF2": -66.7, "rev-vdW-DF2 with spin–orbit coupling": -66.5, "optB86b-vdW": -64.4, "LDA": -85.7, "HSE06": -59.5}, "shear_mode_of_rigid_layers_per_cm": {"r²SCAN+rVV10": 17.5, "optB86b-vdW": 18.6, "LDA": 21.4}, "breathing_mode_of_rigid_layers_per_cm": {"r²SCAN+rVV10": 29.6, "rev-vdW-DF2": 30.8, "optB86b-vdW": 30.3, "LDA": 32.8}, "gap_eV": {"r²SCAN+rVV10": 0.556, "rev-vdW-DF2": 0.542, "rev-vdW-DF2 with spin–orbit coupling": 0.526, "optB86b-vdW": 0.564, "LDA": 0.493, "HSE06": 0.886}, "valence_and_conduction_edges_against_the_vacuum_above_eV": {"r²SCAN+rVV10": [-5.197, -4.641], "rev-vdW-DF2": [-5.176, -4.634], "rev-vdW-DF2 with spin–orbit coupling": [-5.164, -4.638], "optB86b-vdW": [-5.139, -4.575], "LDA": [-5.095, -4.602], "HSE06": [-5.4, -4.514]}, "their_places": {"r²SCAN+rVV10": ["Γ, with 45% and 55% on the layers from the bottom", "K, with 100% and 0% on the layers from the bottom"], "rev-vdW-DF2 with spin–orbit coupling": ["Γ, with 46% and 55% on the layers from the bottom", "K, with 100% and 0% on the layers from the bottom"], "HSE06": ["Γ, with 46% and 54% on the layers from the bottom", "K, with 100% and 0% on the layers from the bottom"]}, "splitting_of_the_top_two_filled_levels_at_K_meV": {"r²SCAN+rVV10": 67.0, "rev-vdW-DF2": 75.0, "rev-vdW-DF2 with spin–orbit coupling": 75.0, "optB86b-vdW": 72.0, "LDA": 99.0, "HSE06": 66.0}}, "bridge": {"sites": "midway between the hollows", "energy_over_the_first_hollow_meV_per_cell": {"r²SCAN+rVV10": 18.08, "LDA": 24.92, "HSE06-D3(BJ)": 33.62}, "spacing_A": {"r²SCAN+rVV10": 3.298, "LDA": 3.091}, "upward_force_left_on_the_upper_layer_eV_per_A_per_cell": {"HSE06-D3(BJ)": -0.134}}, "eclipsed": {"sites": "AbA AbA", "energy_over_the_first_hollow_meV_per_cell": {"r²SCAN+rVV10": 83.96, "LDA": 91.84, "HSE06-D3(BJ)": 152.52}, "spacing_A": {"r²SCAN+rVV10": 3.868, "rev-vdW-DF2": 3.777, "optB86b-vdW": 3.781, "LDA": 3.778}, "upward_force_left_on_the_upper_layer_eV_per_A_per_cell": {"HSE06-D3(BJ)": -0.103}}}, "sliding_between_the_hollows": {"change_in_the_step_from_the_first_to_the_second_mV": {"r²SCAN+rVV10": 125.6, "rev-vdW-DF2": 137.0, "optB86b-vdW": 132.5, "LDA": 176.8, "HSE06-D3(BJ)": 122.0}, "half_the_change_in_polarisation_pC_per_m": {"r²SCAN+rVV10": 0.556, "rev-vdW-DF2": 0.607, "optB86b-vdW": 0.587, "LDA": 0.783, "HSE06-D3(BJ)": 0.54}, "methods_agree_on_that_change's_sign": "yes", "barrier_from_the_lower_hollow_meV_per_cell": {"r²SCAN+rVV10": 18.08, "LDA": 24.92}, "barrier_from_the_lower_hollow_meV_per_A2": {"r²SCAN+rVV10": 1.77, "LDA": 2.528}, "largest_shear_stress_out_of_the_lower_hollow_MPa": {"r²SCAN+rVV10": 452.0, "LDA": 664.0}}, "lone_wall_between_opposite_domains": {"model": "These are worked out from each method's sliding curve and the layer's stiffness, by the continuum Frenkel–Kontorova model of two flat sheets that share the strain, and not from a cell with a wall in it. A shear wall runs along the slip, and a tensile one across it. The width is the slip over its steepest gradient.", "layer's_C11_and_C12_N_per_m": {"r²SCAN+rVV10": [90.9, 22.0], "rev-vdW-DF2": [85.6, 19.7], "optB86b-vdW": [86.3, 19.9], "LDA": [92.1, 21.0]}, "shear_wall's_energy_eV_per_nm": {"r²SCAN+rVV10": 0.818, "optB86b-vdW": 0.85, "LDA": 0.982}, "shear_wall's_width_nm": {"r²SCAN+rVV10": 3.45, "optB86b-vdW": 3.19, "LDA": 2.89}, "tensile_wall's_energy_eV_per_nm": {"r²SCAN+rVV10": 1.33, "optB86b-vdW": 1.37, "LDA": 1.581}, "tensile_wall's_width_nm": {"r²SCAN+rVV10": 5.61, "optB86b-vdW": 5.14, "LDA": 4.65}}, "r²SCAN+rVV10_along_the_long_diagonal": {"shift_from_the_eclipsed_stacking_A": [0.0, 0.991, 1.983, 2.479, 2.974], "energy_meV_per_cell": [83.96, 54.06, 0.0, 10.38, 18.08], "spacing_A": [3.868, 3.587, 3.172, 3.249, 3.298], "potential's_step_mV": [0.0, -9.8, -62.8, -39.0, 0.0]}, "r²SCAN+rVV10_structure_in_the_first_hollow": {"cell_A": [[2.9742, -1.7172, 0.0], [2.9742, 1.7172, 0.0], [0.0, 0.0, 24.0]], "fractional_positions": {"Se": "0.0000 0.0000 0.2990; 0.0000 0.0000 0.4339; 0.3333 0.3333 0.5661; 0.3333 0.3333 0.7010", "Mo": "0.3333 0.3333 0.3665; 0.6667 0.6667 0.6335"}}, "run_times": ["r²SCAN+rVV10 relaxation in VASP, 8 runs (3 to 6 atoms): 43 to 233 s each on 8 vCPUs (AMD EPYC).", "r²SCAN+rVV10 relaxation in VASP, 4 runs (6 atoms): 178 to 351 s each on 16 vCPUs (AMD EPYC, Intel Xeon).", "r²SCAN+rVV10 single point and bands in VASP (6 atoms): 104 s on 16 vCPUs (AMD EPYC).", "r²SCAN+rVV10 single points in VASP (6 atoms): 451 s on 8 vCPUs (Intel Xeon).", "rev-vdW-DF2 relaxation in VASP, 10 runs (3 to 6 atoms): 24 to 250 s each on 8 vCPUs (AMD EPYC, Intel Xeon).", "rev-vdW-DF2 single point and bands in VASP (6 atoms): 178 s on 8 vCPUs (AMD EPYC).", "rev-vdW-DF2 single point and bands with spin–orbit coupling in VASP (6 atoms): 283 s on 16 vCPUs (AMD EPYC).", "rev-vdW-DF2 single points in VASP (6 atoms): 276 s on 8 vCPUs (Intel Xeon).", "optB86b-vdW relaxation in VASP, 10 runs (3 to 6 atoms): 33 to 272 s each on 8 vCPUs (AMD EPYC, Intel Xeon).", "optB86b-vdW single point and bands in VASP (6 atoms): 94 s on 8 vCPUs (Intel Xeon).", "optB86b-vdW single points in VASP (6 atoms): 224 s on 8 vCPUs (AMD EPYC).", "LDA relaxation in VASP, 10 runs (3 to 6 atoms): 15 to 200 s each on 8 vCPUs (AMD EPYC, Intel Xeon).", "LDA single point and bands in VASP (6 atoms): 53 s on 8 vCPUs (AMD EPYC).", "LDA single points in VASP (6 atoms): 272 s on 8 vCPUs (AMD EPYC).", "HSE06-D3(BJ) single point in VASP, 3 runs (6 atoms): 536 to 1,235 s each on 32 vCPUs (AMD EPYC).", "r²SCAN+rVV10 single points with spin in VASP (6 atoms): 548 s on 8 vCPUs (AMD EPYC).", "r²SCAN+rVV10 single points of the layers, together and alone, in VASP (6 atoms): 133 s on 8 vCPUs (Intel Xeon)."]}